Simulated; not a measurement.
{"material": "amorphous Ge₄₇Se₅₃", "family": "selector and phase-change alloys", "design": {"base": "Ge", "second": "Se", "second_percent": 53, "third": null, "third_percent": 0, "fourth": null, "fourth_percent": 0}, "nominal_atomic_percent": {"Ge": 47.0, "Se": 53.0}, "method": "One cell of this glass, which learned potentials quenched from the melt and DFT then relaxed. One cell's values scatter about the glass's. The melts were cooled under a load, which was chosen to bring six trial glasses near their measured densities. So fast a quench leaves more disorder than a real glass has, and the composition may really crystallise or unmix. VASP then calculated the cells in r²SCAN+rVV10 at one k-point, without spin. A cell counts as relaxed if no force is over 0.15 eV/Å. A learned potential proposes how the ions follow a strain or a field, and directions in which it slides are pinned. That can leave one cell's modulus a fifth too high. The moduli are Voigt's averages, an upper bound. Neighbours are counted within 0.4 Å of the sum of their covalent radii but not across four-membered rings, and their means are over the atoms. The mean bond length averages each kind of bond's median. The formation energy is from the elements' crystals and molecules, whose runs had their own cutoff and k-meshes, with no correction. The electrons' responses are plain r²SCAN's. The spectrum is of independent electrons on a finer mesh, with the empty bands raised by HSE06's shift. Tauc's line is fitted where α is 100,000 to 400,000 per cm. The index is at 1550 nm, from that spectrum alone. The index leaves out the defects' absorption, below the Tauc gap or under 0.25 eV in r²SCAN. A nearly gapless cell's index can be a fifth from the others'.", "check_against_measurements": {"summary": "Against measurements on chalcogenide films and glasses, this method's mean error, and its root-mean-square error in a change, were: density 3% low and 4% (32 cases, and 1 with no value); Young's modulus 14% low and 20% (32 cases); index 7% high and 11% (18 cases); dielectric constant κ 4% high and 24% (8 cases, and 2 with no value); Tauc gap 22% low and 29% (27 cases). Over amorphous materials of all sorts, they were 1% high and 2% for 50 bond lengths, and 1% high and 13% for 53 coordination numbers. Between like materials the Tauc gap did no better than predicting no change. There were too few cases to judge dielectric constant κ. No formation energy or thermal conductivity was compared.", "properties": {"density": {"bar": "met", "least_change_taken_as_resolved": "10%"}, "Young's modulus": {"bar": "missed, with an error in a change of 20%, against a bar of 13% and 44% for predicting no change", "least_change_taken_as_resolved": "22%"}, "refractive index": {"bar": "missed, with an error in a change of 11%, against a bar of 3.5% and 22% for predicting no change", "least_change_taken_as_resolved": "13%"}, "mean bond length": {"bar": "missed, with an error in a change of 2.7% among films, against a bar of 2% and 22% for predicting no change", "least_change_taken_as_resolved": "4%"}, "mean coordination number": {"bar": "missed, with an error in a change of 13% (15% among films), against a bar of 10% and 69% for predicting no change", "least_change_taken_as_resolved": "17%"}}, "failed": {"Tauc gap, between like materials": "an error in a change of 29%, against a bar of 9% and 24% for predicting no change"}}, "atoms_in_the_cell": {"Ge": 47, "Se": 53}, "density_g_per_cm3": 4.79, "youngs_modulus_gpa": 29.871, "mean_coordination": 2.96, "mean_bond_length_angstrom": 2.482, "formation_energy_ev_per_atom": -0.137, "static_dielectric_constant": 21.917, "refractive_index": 3.378, "tauc_gap_ev": 0.921, "bulk_modulus_gpa": 23.438, "shear_modulus_gpa": 11.6, "electronic_dielectric_constant": 10.36, "hse06_gap_between_levels_at_gamma_ev": 1.05, "failures": [], "structure_from_the_learned_potential": {"cubic_cell_side_angstrom": 13.878, "positions_angstrom": {"Ge": [[0.972, 13.51, 9.801], [3.111, 6.283, 1.191], [7.41, 11.285, 11.219], [6.964, 7.27, 1.239], [5.092, 10.006, 6.138], [11.341, 5.404, 13.109], [7.779, 13.857, 5.633], [11.984, 4.591, 10.03], [11.557, 11.832, 3.398], [12.853, 7.284, 13.78], [9.711, 6.607, 7.879], [3.546, 1.786, 11.385], [12.28, 1.618, 3.004], [6.334, 3.689, 1.909], [6.03, 3.696, 13.283], [6.938, 10.546, 7.831], [11.139, 9.286, 10.013], [5.606, 7.446, 8.922], [0.494, 9.191, 11.534], [8.375, 4.073, 5.751], [7.928, 8.409, 8.727], [9.266, 4.423, 0.228], [3.665, 5.531, 10.658], [8.156, 0.368, 9.128], [12.505, 0.468, 6.422], [5.524, 2.899, 8.136], [12.454, 12.071, 13.516], [6.767, 10.976, 13.529], [12.97, 5.592, 6.565], [2.465, 0.272, 13.149], [2.708, 3.08, 3.313], [4.068, 10.227, 3.761], [2.318, 8.038, 6.415], [13.521, 11.498, 8.912], [7.96, 10.337, 3.411], [4.169, 10.903, 1.265], [2.014, 3.655, 10.177], [2.124, 11.701, 0.055], [4.931, 2.139, 4.734], [1.256, 13.543, 2.682], [13.658, 5.331, 2.895], [2.013, 12.434, 6.561], [10.684, 3.222, 8.399], [10.41, 7.505, 4.246], [8.666, 10.36, 1.09], [2.482, 1.218, 7.295], [11.152, 1.362, 12.856]], "Se": [[7.736, 5.076, 12.407], [10.611, 0.265, 4.077], [5.569, 12.755, 0.634], [6.695, 12.177, 4.152], [3.061, 3.624, 7.922], [5.923, 1.745, 11.944], [8.604, 12.252, 7.491], [5.16, 9.221, 13.715], [4.55, 4.992, 2.871], [2.137, 10.875, 11.675], [11.674, 3.982, 2.77], [3.753, 7.915, 10.382], [8.782, 13.17, 11.288], [5.856, 5.179, 9.705], [5.617, 11.289, 9.694], [2.941, 12.484, 4.295], [11.625, 3.621, 6.244], [6.675, 1.68, 3.06], [8.458, 6.646, 5.76], [3.371, 0.054, 9.516], [13.165, 7.613, 2.271], [2.435, 8.511, 3.982], [0.181, 9.142, 9.165], [12.869, 0.784, 0.82], [10.336, 12.069, 1.148], [10.645, 0.921, 8.83], [12.093, 9.389, 12.504], [13.82, 5.592, 8.831], [0.177, 1.421, 8.364], [5.829, 4.147, 5.976], [4.889, 7.509, 6.56], [0.164, 10.862, 1.129], [12.668, 3.58, 12.21], [0.31, 0.493, 11.927], [8.603, 9.176, 10.941], [11.44, 11.76, 9.963], [0.346, 1.372, 4.443], [13.383, 11.766, 6.499], [6.515, 8.454, 3.457], [8.27, 5.105, 2.356], [8.523, 4.175, 8.349], [1.026, 7.072, 12.494], [9.359, 2.1, 0.51], [3.042, 1.172, 1.574], [3.029, 10.317, 7.446], [9.962, 10.094, 4.709], [12.052, 7.748, 6.166], [9.292, 8.137, 0.71], [5.399, 0.486, 6.469], [1.255, 4.533, 1.242], [0.916, 5.241, 5.019], [3.919, 4.85, 13.079], [10.595, 6.263, 11.006]]}}, "structure_relaxed_by_dft": {"cubic_cell_side_angstrom": 13.811, "positions_angstrom": {"Ge": [[0.97, 13.253, 9.958], [3.102, 6.196, 1.203], [7.422, 11.024, 11.154], [6.896, 7.193, 1.246], [5.186, 9.937, 6.039], [11.354, 5.653, 13.358], [7.819, 0.056, 5.757], [11.853, 4.727, 10.21], [11.517, 11.919, 3.072], [12.433, 7.873, 0.308], [9.551, 6.553, 7.89], [3.575, 1.749, 11.295], [12.174, 1.722, 3.117], [6.227, 3.602, 1.959], [5.937, 3.684, 13.267], [6.983, 10.476, 7.785], [11.404, 9.525, 9.274], [5.429, 7.386, 8.742], [0.337, 9.315, 11.528], [8.357, 3.925, 5.807], [7.782, 8.297, 8.734], [9.239, 4.458, 0.258], [3.439, 5.446, 10.545], [8.224, 0.206, 9.325], [12.463, 13.714, 6.279], [5.427, 2.837, 8.225], [12.276, 12.362, 13.099], [6.664, 10.884, 13.429], [12.927, 5.47, 6.707], [2.518, 0.398, 13.166], [2.521, 2.964, 3.169], [4.102, 10.234, 3.718], [2.351, 7.975, 6.314], [0.303, 11.369, 8.399], [8.054, 10.322, 3.379], [4.076, 10.825, 1.242], [1.838, 3.471, 10.155], [2.129, 11.757, 13.729], [4.822, 1.969, 4.813], [0.866, 12.939, 3.245], [13.594, 5.285, 3.107], [2.127, 12.325, 6.431], [10.598, 3.283, 8.654], [10.573, 7.396, 4.18], [8.591, 10.322, 1.023], [2.423, 1.114, 7.285], [11.189, 1.439, 12.904]], "Se": [[7.604, 5.16, 12.453], [10.451, 0.326, 3.955], [5.514, 12.675, 0.648], [6.834, 12.167, 4.169], [2.939, 3.552, 7.944], [5.957, 1.766, 11.862], [8.661, 12.137, 7.414], [5.054, 9.124, 13.615], [4.469, 4.907, 2.951], [2.234, 10.788, 11.54], [11.511, 4.083, 3.066], [3.392, 7.785, 9.984], [9.127, 12.638, 11.165], [5.685, 5.165, 9.676], [5.685, 11.367, 9.607], [3.243, 12.585, 4.179], [11.537, 3.548, 6.471], [6.6, 1.595, 3.096], [8.471, 6.498, 5.685], [3.372, 13.81, 9.532], [13.172, 7.556, 2.67], [2.399, 8.602, 3.883], [0.153, 8.945, 9.14], [12.905, 1.056, 0.995], [10.143, 12.112, 0.927], [10.615, 1.06, 9.321], [11.898, 10.095, 11.763], [13.764, 5.564, 8.967], [0.128, 1.099, 8.25], [5.79, 4.002, 6.037], [4.916, 7.406, 6.323], [0.036, 11.042, 0.792], [12.571, 3.732, 12.318], [0.367, 0.584, 12.026], [8.26, 8.803, 11.016], [11.78, 11.855, 8.469], [0.275, 1.387, 4.568], [13.764, 11.631, 5.343], [6.531, 8.484, 3.455], [8.152, 5.037, 2.39], [8.407, 4.156, 8.409], [0.717, 7.35, 12.771], [9.219, 2.113, 0.429], [3.018, 1.088, 1.599], [3.149, 10.222, 7.385], [10.149, 10.062, 4.517], [12.046, 7.63, 6.252], [9.209, 8.067, 0.691], [5.445, 0.324, 6.572], [1.145, 4.451, 1.349], [0.967, 5.051, 5.205], [3.744, 4.678, 13.033], [10.662, 6.517, 11.158]]}}, "run_times": ["melt and quench on a learned NEP in LAMMPS, and an anneal on PET-MAD-S 1.6, 6 runs (100 atoms): 844 to 1,565 s each on 4 vCPUs (AMD EPYC).", "r²SCAN+rVV10 relaxation in VASP, 6 runs (100 atoms): 319 to 1,264 s each on 16 vCPUs (AMD EPYC, Intel Xeon).", "r²SCAN response to a field in VASP, 4 runs (100 atoms): 2,264 to 3,148 s each on 16 vCPUs (AMD EPYC).", "r²SCAN+rVV10 force constants in VASP, 4 runs (100 atoms): 411 to 595 s each on 16 vCPUs (AMD EPYC, Intel Xeon).", "r²SCAN+rVV10 elastic constants in VASP, 6 runs (100 atoms): 568 to 1,225 s each on 16 vCPUs (AMD EPYC, Intel Xeon).", "HSE06 levels in VASP, 4 runs (100 atoms): 133 to 157 s each on 16 vCPUs (AMD EPYC, Intel Xeon).", "r²SCAN optical spectrum in VASP, 4 runs (100 atoms): 314 to 632 s each on 16 vCPUs (AMD EPYC, Intel Xeon)."]}